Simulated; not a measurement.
{"formula": "Cu2Fe3Nb(PO4)6", "space_group": "P1", "property": "band gap", "method": {"name": "HSE06, without phonons or spin–orbit coupling", "program": "dft", "known_error": "In our tests on 44 magnetic insulators of 3d metals, HSE06 missed the measured gap, mostly an edge of absorption, by 0.7 eV on average, and was usually too wide."}, "notes": ["The least direct gap is taken within one spin.", "Excitations within a partly filled d shell can absorb light far below this gap.", "Coordinates of k are in the reciprocal axes of the conventional cell.", "The remaining notes are on the crystal's structure and ground state.", "r²SCAN binds monovalent Cu in oxides too weakly against divalent Cu and the metal, by about 0.1 eV for each Cu atom in our test against measurement. So it makes Cu₂O unstable against CuO and Cu, though the real one is stable.", "r²SCAN+U can choose the wrong magnetic order, or give one to a crystal that really has none."], "caution": "The crystal's structure or ground state is in some doubt; see the notes after the results.", "structure": {"cell": {"a": 8.337, "b": 8.358, "c": 8.605, "alpha": 117.89, "beta": 92.36, "gamma": 118.27}, "sites": [["Cu", "1a", 0, 0, 0], ["Cu", "1a", 0.491, 0.9819, 0.4861], ["Fe", "1a", 0.3526, 0.272, 0.6379], ["Fe", "1a", 0.6338, 0.6924, 0.3368], ["Fe", "1a", 0.85, 0.2753, 0.1381], ["Nb", "1a", 0.1342, 0.6944, 0.8394], ["P", "1a", 0.0377, 0.7768, 0.2403], ["P", "1a", 0.2522, 0.5033, 0.4503], ["P", "1a", 0.4405, 0.2014, 0.9569], ["P", "1a", 0.5585, 0.7706, 0.0228], ["P", "1a", 0.7302, 0.4488, 0.5116], ["P", "1a", 0.947, 0.1777, 0.7348], ["O", "1a", 0.0073, 0.4159, 0.806], ["O", "1a", 0.0582, 0.8174, 0.0766], ["O", "1a", 0.0945, 0.326, 0.2604], ["O", "1a", 0.1035, 0.1538, 0.6692], ["O", "1a", 0.1788, 0.616, 0.6047], ["O", "1a", 0.2323, 0.0104, 0.9278], ["O", "1a", 0.234, 0.9452, 0.4008], ["O", "1a", 0.3234, 0.4002, 0.5121], ["O", "1a", 0.3867, 0.7818, 0.9569], ["O", "1a", 0.4117, 0.692, 0.4416], ["O", "1a", 0.4319, 0.1615, 0.7642], ["O", "1a", 0.4608, 0.408, 0.104], ["O", "1a", 0.5241, 0.5574, 0.873], ["O", "1a", 0.5539, 0.8062, 0.2122], ["O", "1a", 0.5709, 0.2729, 0.5341], ["O", "1a", 0.5936, 0.174, 0.0173], ["O", "1a", 0.6698, 0.5704, 0.4666], ["O", "1a", 0.7515, 0.0237, 0.5767], ["O", "1a", 0.7544, 0.9562, 0.0458], ["O", "1a", 0.8079, 0.3406, 0.3732], ["O", "1a", 0.8793, 0.8047, 0.2975], ["O", "1a", 0.8893, 0.6255, 0.7103], ["O", "1a", 0.9346, 0.15, 0.8994], ["O", "1a", 0.9908, 0.5504, 0.1637]], "relaxed_in": "r²SCAN+U (U = 2.5 eV on Fe)", "starting_structure": "a calculated one from the Materials Project"}, "values": {"band_gap_eV": 2.95, "gap_type": "between opposite spins", "valence_top_at": "zone-boundary point k = (0, 0.5, 0)", "conduction_bottom_at": "zone-boundary point k = (0.5, −0.5, 0)", "least_direct_gap_eV": 3.08, "least_direct_gap_at": "zone-boundary point k = (0.5, −0.5, 0)", "sizes_of_the_largest_moments_within_atomic_spheres_μB": {"Fe": 4.05, "Cu": 0.81}}, "ground_state": {"method": "r²SCAN+U", "program": "dft", "energy_above_hull_meV_per_atom": 42, "band_gap_eV": 0.71, "magnetic_order": "ferrimagnetic"}, "notes_on_the_results": {"notes": ["The valence top is in the majority spin, and the conduction bottom in the other.", "The remaining notes are on the crystal's structure and ground state.", "The crystal's relaxation began in space group R3 with 36 atoms in the primitive cell, and didn't keep that symmetry."]}, "run_times": {"this_property": ["HSE06 single point with band energies (36 atoms, 3×3×3 k-mesh, bands at 7 k-points, spin-polarised): 1.9 min on 32 vCPUs (AMD EPYC)."]}}